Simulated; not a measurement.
{"formula": "Mg3CdS4", "space_group": "P-43m", "property": "Raman spectrum", "method": {"name": "harmonic modes at Γ, from force constants, Born charges and Raman tensors by perturbation theory in r²SCAN, with Placzek's formula for a powder's areas at 532 nm and 300 K, off resonance", "program": "The DFT code, with our own scripts for the modes, their symmetries and their areas", "known_error": "In our tests on 40 insulators, half of 110 measured Raman lines were met within 1.4%, and nine in ten within 7%; the line of largest area was the one that is measured strongest in 8 of 10 crystals (whose spectra we took from memory), and no efficiency was set against a measured one."}, "notes": ["Strongest means of largest area. Widths aren't calculated, and a narrow line may stand taller.", "Only a few kinds of bond are examined in naming a mode's motion, so it may also stretch others.", "Stability away from Γ wasn't calculated.", "The remaining notes are on the crystal's structure and ground state.", "The gap in r²SCAN is typically 20 to 30% too narrow, by our tests."], "structure": {"cell": {"a": 5.714}, "sites": [["Mg", "3c", 0, 0.5, 0.5], ["Cd", "1a", 0, 0, 0], ["S", "4e", 0.2567, 0.2567, 0.2567]], "relaxed_in": "r²SCAN", "starting_structure": "a calculated one, made by putting other elements into a structure from the Materials Project or the Crystallography Open Database and relaxing it with the learned potential PET-OMat"}, "values": {"lines_allowed_by_symmetry": 6, "strongest_line_cm-1": 83, "strongest_line_percent_of_area": 66, "strongest_line_efficiency_1e-9_per_cm_per_sr": 140, "total_efficiency_1e-9_per_cm_per_sr": 220, "lines": [{"frequency_cm-1": 83, "symmetry": "T2", "area_percent_of_strongest": 100, "kinetic_energy_and_motion": "Cd 45%, S 31%, Mg 24%"}, {"frequency_cm-1": 247, "symmetry": "T2", "area_percent_of_strongest": 13, "kinetic_energy_and_motion": "S 70%, Cd 19%; stretches Cd–S"}, {"frequency_cm-1": 288, "symmetry": "E", "area_percent_of_strongest": 8, "kinetic_energy_and_motion": "S 100%"}, {"frequency_cm-1": 292, "symmetry": "A1", "area_percent_of_strongest": 29, "kinetic_energy_and_motion": "S 100%; stretches Cd–S"}, {"frequency_cm-1": 332, "symmetry": "T2", "area_percent_of_strongest": "<1", "kinetic_energy_and_motion": "Mg 83%, S 17%; stretches Mg–S"}, {"frequency_cm-1": 340, "symmetry": "T2", "area_percent_of_strongest": "<1", "kinetic_energy_and_motion": "Mg 59%, S 41%; stretches Mg–S"}], "optical_modes_by_where_symmetry_allows_them": {"Raman": "A1 + E", "Raman and infrared": "4T2", "neither Raman nor infrared": "2T1"}, "mean_electronic_permittivity": 4.13}, "ground_state": {"method": "r²SCAN", "program": "dft", "energy_above_hull_meV_per_atom": 24, "magnetic_order": "none"}, "notes_on_the_results": {"notes": ["Polar modes are given at their transverse frequencies, with only the Raman area that is scattered within about 15 cm⁻¹ of those. Their longitudinal and oblique waves scatter at other frequencies, up to 412 cm⁻¹, and are left out of the lines, the total and the shares."]}, "run_times": {"this_property": ["r²SCAN DFPT Γ-point phonons, permittivity and Born charges with their ground state (8 atoms, 54 k-points, further k-points of its own for the field's response): 73 s on 4 vCPUs (AMD EPYC).", "r²SCAN DFPT Raman tensors and χ⁽²⁾ with their ground state (8 atoms, 3×3×3 k-mesh, 5×5×5 k-mesh for the density and further k-points of its own for the field's response): 27 s on 16 vCPUs (AMD EPYC).", "Together these used 12 vCPU-minutes."]}}